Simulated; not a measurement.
{"formula": "Au4Ga2Bi3", "space_group": "C2/m", "property": "optical response and colour of a metal", "method": {"name": "r²SCAN", "program": "dft", "known_error": "In our tests on 21 metals, its reflectance near 633 nm missed the measured one by 4 percentage points in the median, but by 19 to 28 in copper, TiN and AuAl₂, and in an earlier test by 38 in VN."}, "notes": ["The spectrum is that of independent particles, without local fields or spin–orbit coupling. The free electrons' damping isn't calculated, but taken as 0.1 eV. The transitions between bands are smeared by 0.1 eV, and their lifetimes, which would smooth peaks and dips, are left out.", "A reflectance is a flat surface's at normal incidence, and the colour is that of its mirror reflection in daylight. They and ε are means over polarisations. The film is free-standing and has that mean ε, and the sunlight is AM1.5G. The sphere is far smaller than the wavelength, and a value for a range is a mean over photon energy.", "r²SCAN puts the filled d bands of Au too high, so any transitions from them begin too low, in a true metal by some tenths of an eV.", "The lowest plasmon is taken as the first energy at which ε₁ rises through zero with an ε₂ under 2, or under 5 if that zero is sharp. The strongest peak of energy loss can lie far higher. Over 8 eV ε₁ often grazes zero, so the plasmon can be many eV wide, and another zero could have counted. Its energy hasn't been tested against measurement."], "values": {"unscreened_plasma_energy_of_free_electrons_eV": 5.84, "least_unscreened_plasma_energy_over_polarisations_eV": 5.5, "polarisation_of_plasmon_and_onset": "in the direction in which the crystal conducts best", "lowest_plasmon_eV": 11.07, "interband_onset_eV": null, "reflectance_percent": {"450 nm": 74, "550 nm": 74, "633 nm": 74, "650 nm": 74}, "permittivity_at_633_nm": {"ε1": -20, "ε2": 29}, "interband_ε2": {"0.5 eV": 135, "0.75 eV": 87, "1 eV": 58, "1.25 eV": 45, "1.5 eV": 35, "2 eV": 27, "3 eV": 10, "5 eV": 5.2}, "plasmonic_quality_−ε1/ε2_at_633_nm": 0.71, "colour_CIELAB": {"L*": 89, "a*": 0, "b*": 0, "C*": 1}, "sunlight_absorbed_by_an_opaque_piece_percent": 24, "daylight_through_a_10_nm_film_percent": 15, "width_of_hyperbolic_range_eV": 0.0, "absorption_of_a_small_sphere_in_water_um2_per_um3": {"400 to 700 nm": 10, "700 to 1350 nm": 2.7}, "mean_interband_ε2_from_800_to_2500_nm": 67}, "structure": {"cell": {"a": 12.453, "b": 4.067, "c": 8.728, "beta": 113.14}, "sites": [["Au", "4i", 0.0784, 0, 0.3852], ["Au", "4i", 0.3077, 0, 0.9213], ["Ga", "4i", 0.2926, 0, 0.6232], ["Bi", "2a", 0, 0, 0], ["Bi", "4i", 0.3909, 0, 0.2748]], "relaxed_in": "r²SCAN", "starting_structure": "a calculated one from the Alexandria database"}, "ground_state": {"method": "r²SCAN", "program": "dft", "energy_above_hull_meV_per_atom": 71, "magnetic_order": "none"}, "notes_on_the_results": {"notes": ["The free electrons' plasma energy is 5.84 eV (6.5 along b, 5.5 at 55° from a and 5.5 at 32° from c). The plasmon is given for light polarised in the direction in which the crystal conducts best. With the transitions between bands, the lowest plasmon lies at 11.07 eV, where that polarisation's ε₁ rises through zero and ε₂, with the free electrons' part, is 1.4.", "For light polarised in the direction in which the crystal conducts best, the ε₂ of the transitions between bands is already over 1 at 0.3 eV, the lowest energy that is looked at, so no onset is given. A clear window, in which it stays under 1 just above the plasmon, is looked for only where the plasmon lies under 5 eV.", "At 633 nm, depending on the polarisation, the reflectance runs from 72 to 77%, a contrast of 5 points.", "The absorption of a small sphere of it in water has no strong, clear peak between 0.5 and 5 eV, but rises to 102 μm² per μm³ by 5 eV. The sphere's plasmon needs ε₁ near −3.5 and a small ε₂."]}, "run_times": {"this_property": ["r²SCAN single point with independent-particle optics (9 atoms, 375 k-points, 134 bands, k·p interpolation between the k-points): 1.9 min on 16 vCPUs (Intel Xeon)."]}}